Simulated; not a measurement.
{"formula": "KCuPO4", "space_group": "Pbca", "property": "orbital make-up of the electronic states", "method": {"name": "r²SCAN+U (U = 3 eV on Cu), with Löwdin's projections of the states", "program": "our DFT code", "known_error": "In our tests on eleven compounds of Cr to Ni, VASP's U, which acts on other orbitals than our DFT code's, gave the d states 1 to 9 points more of the valence edge, in one made the lowest empty state another band's, and moved the d states' centre up by up to 0.4 eV and the anion's p down by up to 0.6 in the five where those were compared, while another choice of orbitals often changes a share by 10 to 60% of itself."}, "notes": ["Our DFT code projects the states on free atoms' orbitals, made orthogonal by Löwdin's method, and our own script averages over energy, so counts and shares are approximate.", "A shell's centre is the mean energy of the middle 80% of its filled states, over all its element's atoms, and its marks are the means around their 10% and 90% points. Its count includes its share of the bonds, so a formally empty shell has one too.", "What a shell has below the lowest energy that is counted, as in the 2s bands of N, O and F, is left out, so its count can be short.", "Energies are from the valence-band top, and states are counted down to −12 eV, or −17 for K 3p. A shell may have gaps between its marks, so its centre is a mean and needn't be a level. Weight in a distant band can pull a mark far out, and the centre too.", "The U lowers the filled states of the shell that it acts on and raises the empty ones, so these figures depend on its size.", "The shares of the highest filled and the lowest empty state are means over any states that are degenerate with them. Those within 0.3 eV can differ, since a flatter band nearby can outweigh that state.", "The rest of the states lies in shells that aren't named, such as most elements' outer s, or in no orbital, as between the atoms. Most metals' empty p shells aren't projected on, so their neighbours' counts and shares take in part of that weight.", "The remaining notes are on the crystal's structure and ground state.", "In our tests on ten oxides and oxychlorides of divalent Cu, the gap in r²SCAN with a U missed measured ones by 0.4 eV on average, and was from 1.0 too narrow to 0.4 too wide.", "r²SCAN+U can choose the wrong magnetic order, or give one to a crystal that really has none."], "caution": "The crystal's structure or ground state is in some doubt; see the notes after the results.", "values": {"filled_shells": {"K 3p": {"electrons_per_atom": 6.0, "centre_eV": -11.29, "lower_mark_eV": -11.3, "upper_mark_eV": -11.2}, "Cu 3d": {"electrons_per_atom": 9.2, "centre_eV": -3.34, "lower_mark_eV": -5.7, "upper_mark_eV": -1.6}, "P 3p": {"electrons_per_atom": 1.1, "centre_eV": -5.0, "lower_mark_eV": -6.7, "upper_mark_eV": -2.2}, "O 2p": {"electrons_per_atom": 5.1, "centre_eV": -2.89, "lower_mark_eV": -6.6, "upper_mark_eV": -0.6}}, "shares_within_0.3_eV_of_the_valence_band_top_percent": {"O 2p": 81, "Cu 3d": 16, "the rest": 3}, "shares_within_0.3_eV_of_the_conduction_band_bottom_percent": {"Cu 3d": 66, "O 2p": 28, "P 3p": 1, "the rest": 5}, "shares_of_the_highest_filled_state_percent": {"O 2p": 83, "Cu 3d": 14, "the rest": 2}, "shares_of_the_lowest_empty_state_percent": {"Cu 3d": 68, "O 2p": 26, "P 3p": 1, "the rest": 6}}, "structure": {"cell": {"a": 6.798, "b": 6.713, "c": 17.94}, "sites": [["K", "8c", 0.035, 0.0115, 0.1749], ["Cu", "8c", 0.2081, 0.7274, 0.5049], ["P", "8c", 0.0318, 0.5174, 0.8958], ["O", "8c", 0.0327, 0.192, 0.5493], ["O", "8c", 0.0417, 0.5899, 0.8168], ["O", "8c", 0.1207, 0.6523, 0.0965], ["O", "8c", 0.2376, 0.044, 0.4253]], "relaxed_in": "r²SCAN+U (U = 3 eV on Cu)", "starting_structure": "a measured one from the Crystallography Open Database"}, "ground_state": {"method": "r²SCAN+U", "program": "our DFT code", "energy_above_hull_meV_per_atom": 0, "magnetic_order": "antiferromagnetic"}, "notes_on_the_results": {"notes": ["The highest energy at which K 3p holds most of the states is −11.20 eV, and the next band begins 2.70 eV above that.", "The remaining notes are on the crystal's structure and ground state.", "The electrons with a U may settle in several states, and this is the lowest that a search found in this cell."]}, "run_times": {"this_property": ["Our DFT code, r²SCAN+U single point with density of states (56 atoms, 48 k-points, 288-point k-mesh for the density of states, spin-polarised): 24 min on 16 vCPUs (Intel Xeon)."]}}